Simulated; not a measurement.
{"formula": "SrAu8Al4", "space_group": "I4/mmm", "property": "optical response and colour of a metal", "method": {"name": "r²SCAN", "program": "dft", "known_error": "In our tests on 21 metals, its reflectance near 633 nm missed the measured one by 4 percentage points in the median, but by 19 to 28 in copper, TiN and AuAl₂, and in an earlier test by 38 in VN."}, "notes": ["The spectrum is that of independent particles, without local fields or spin–orbit coupling. The free electrons' damping isn't calculated, but taken as 0.1 eV. The transitions between bands are smeared by 0.1 eV, and their lifetimes, which would smooth peaks and dips, are left out.", "A reflectance is a flat surface's at normal incidence, and the colour is that of its mirror reflection in daylight. They and ε are means over polarisations. The film is free-standing and has that mean ε, and the sunlight is AM1.5G. The sphere is far smaller than the wavelength, and a value for a range is a mean over photon energy.", "r²SCAN puts the filled d bands of Au too high, so any transitions from them begin too low, in a true metal by some tenths of an eV.", "The lowest plasmon is taken as the first energy at which ε₁ rises through zero with an ε₂ under 2, or under 5 if that zero is sharp."], "structure": {"cell": {"a": 9.179, "c": 5.556}, "sites": [["Sr", "2a", 0, 0, 0], ["Au", "8i", 0.3305, 0, 0], ["Au", "8j", 0.2775, 0.5, 0], ["Al", "8f", 0.25, 0.25, 0.25]], "relaxed_in": "r²SCAN", "starting_structure": "a calculated one from the Alexandria database"}, "values": {"unscreened_plasma_energy_of_free_electrons_eV": 5.37, "least_unscreened_plasma_energy_over_polarisations_eV": 5.23, "polarisation_of_plasmon_and_onset": "none, as they are those of the mean ε", "lowest_plasmon_eV": null, "interband_onset_eV": null, "reflectance_percent": {"450 nm": 63, "550 nm": 69, "633 nm": 71, "650 nm": 72}, "permittivity_at_633_nm": {"ε1": -14, "ε2": 15}, "interband_ε2": {"0.5 eV": 128, "0.75 eV": 57, "1 eV": 46, "1.25 eV": 36, "1.5 eV": 22, "2 eV": 14, "3 eV": 8.0, "5 eV": 5.5}, "plasmonic_quality_−ε1/ε2_at_633_nm": 0.94, "colour_CIELAB": {"L*": 87, "a*": -1, "b*": 5, "C*": 5}, "sunlight_absorbed_by_an_opaque_piece_percent": 26, "daylight_through_a_10_nm_film_percent": 28, "width_of_hyperbolic_range_eV": 0.0, "absorption_of_a_small_sphere_in_water_um2_per_um3": {"400 to 700 nm": 20, "700 to 1350 nm": 3.0}, "mean_interband_ε2_from_800_to_2500_nm": 50}, "ground_state": {"method": "r²SCAN", "program": "dft", "energy_above_hull_meV_per_atom": 26, "magnetic_order": "none"}, "notes_on_the_results": {"notes": ["The free electrons' plasma energy is 5.37 eV (5.2 across c and 5.6 along c). The mean ε₁ first rises through zero at 7.30 eV, but with an ε₂ of 3.3 that is too damped to count as a plasmon. With such a loss a zero counts only if its width is under a fifth of its energy, and this one's width is 7.08 eV. The mean ε has no plasmon up to 21 eV.", "The mean ε₂ of the transitions between bands is already over 1 at 0.3 eV, the lowest energy that is looked at, so no onset is given.", "At 633 nm, by axis, ε is −11 + 16i across c and −19 + 12i along c. Depending on the polarisation, it reflects 67% across c and 80% along c, a contrast of 14 points by the unrounded values.", "The absorption of a small sphere of it in water has no strong, clear peak between 0.5 and 5 eV, but rises to 78 μm² per μm³ by 5 eV. The sphere's plasmon needs ε₁ near −3.5 and a small ε₂.", "From 6.19 eV to 7.47 eV, ε₁ is negative for one polarisation and positive for another. But to count as hyperbolic it has to be larger in size than ε₂ in both, and no such range is 0.05 eV wide. Within that stretch it comes nearest at 7.19 eV, where ε is −0.30 + 3.4i across c and 0.29 + 3.3i along c."]}, "run_times": {"this_property": ["r²SCAN single point with independent-particle optics (13 atoms, 256 k-points, 128-point k-mesh for the optics, 164 bands, k·p interpolation between the k-points): 95 s on 4 vCPUs (AMD EPYC)."]}}